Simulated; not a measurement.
{"molecule": "CoI", "what": "The cross section and rate for the ionisation of cobalt monoiodide by electrons, with its polarisability, in the gas", "formula": "CoI", "about": "Each species is calculated as one molecule in vacuum, in its lowest form found. Molecules are chosen to fill series, and some have never been made.", "series": ["The ions of MI, in the gas", "The ions of CoX, in the gas", "The ions of CoIₙ, in the gas", "The ions of CoI(CO)ₙ, in the gas"], "method": {"structure": "The lowest form found of the neutral, a triplet, from starts that the learned potential OrbMol-v2 proposed. It was relaxed in ωB97X-D3(BJ), in PySCF.", "cross_section": "The binary-encounter-Bethe (BEB) model of Kim and Rudd (Phys. Rev. A 50, 3954), a formula with no fitted constant, on the binding and kinetic energies of Hartree–Fock orbitals from PySCF 2.15.1. Those are in def2-TZVP. The level with the largest share (50%) of the orbital that ωB97X-D3(BJ)'s ion lacks is moved to ωB97M-V's vertical ionisation energy, as is any that lies above that, and the others keep Hartree–Fock's energies, which are often too deep. The rates depend strongly on those levels, so they're rougher than the peak. It's the total over all the ions that a collision gives, but leaves out excitation followed by autoionisation. Orbitals of like energies are listed together. Atoms beyond Ne have that basis uncontracted, and SBKJC core potentials, after Huo and Kim (Chem. Phys. Lett. 319, 576). Ionisation from those cores is left out.", "on_G₀W₀'s_levels": "The same sum, on ωB97X-D3(BJ)'s orbitals in that basis, with their binding energies from PySCF's G₀W₀ (density-fitted, by analytic continuation), and with no level moved. Each estimates a band of the photoelectron spectrum, without spin–orbit coupling, though beyond about 20 eV a real band often breaks up into satellites. Levels that DFT puts deeper than 40 eV only keep DFT's energies, and are marked so. A level's make-up is Löwdin's, in the free atoms' orbitals. Each spin has levels of its own, which only roughly stand for the ion's multiplets.", "dipole_and_polarisability": "ωB97M-V without its VV10 term, in PySCF, with all electrons in x2c-TZVPPall and diffuse functions. The polarisability is the electronic part alone, from the dipole in small static fields."}, "checks_against_measurements": ["On 1 measured peak cross section of a transition metal's compound, BEB on Hartree–Fock's levels is off by 0.30 Å² (2.0%), but that is too few to judge. BEB on G₀W₀'s levels is off by 9.7%.", "The rates, and the cross sections away from the peak, aren't checked.", "On 23 measured first photoelectron bands of transition metals' compounds (mostly closed shells), G₀W₀ is off by a mean of 0.25 eV (2.6%) and at most 0.7 eV, which passes the limit of 5% that was set beforehand. Their deeper levels aren't checked.", "On 16 measured polarisabilities (of hydrides, halides, three metallocenes and OsO4), ωB97M-V is off by a mean of 0.31 Å³ (3.6%), which passes the limit of 6% that was set beforehand, as do its trends. It had no case like this one, so this counts as unchecked."], "doubts": ["Some of these results are doubtful; see the notes after them."], "vertical_ionisation_energy_eV": {"ωB97M-V": 8.39, "PBE0-D3(BJ)": 8.17, "r²SCAN-D4": 8.12, "B2GP-PLYP-D3(BJ)": 8.62, "CCSD(T)": 8.26}, "Hartree–Fock_orbitals_[binding_eV,kinetic_eV,electrons]": [[9.0, 18.5, 2], [9.0, 21.2, 2], [9.3, 67.3, 1, "moved to the ionisation energy"], [9.8, 30.2, 1], [11.6, 123.5, 1], [11.9, 187.3, 2], [13.9, 204.3, 2], [14.0, 182.6, 1], [15.3, 207.0, 2], [22.7, 11.8, 2], [75.3, 113.0, 3], [82.1, 114.5, 3], [118.8, 59.6, 1], [124.4, 60.1, 1]], "BEB_cross_section_Å²": {"10 eV": 0.56, "12 eV": 1.74, "15 eV": 3.36, "20 eV": 5.39, "30 eV": 7.68, "50 eV": 9.11, "70 eV": 9.18, "100 eV": 8.72, "200 eV": 6.94, "500 eV": 4.24, "1000 eV": 2.64}, "its_peak": {"eV": 62, "Å²": 9.23}, "BEB_rate_coefficient_for_Maxwellian_electrons_m³_per_s": {"kT = 2 eV": {"value": 7.7e-16, "with_the_methods'_highest_and_lowest_ionisation_energies": [7.5e-16, 7.9e-16]}, "kT = 3 eV": {"value": 4.6e-15, "with_the_methods'_highest_and_lowest_ionisation_energies": [4.6e-15, 4.7e-15]}, "kT = 5 eV": {"value": 2.2e-14, "with_the_methods'_highest_and_lowest_ionisation_energies": [2.2e-14, 2.2e-14]}, "kT = 10 eV": {"value": 8.7e-14, "with_the_methods'_highest_and_lowest_ionisation_energies": [8.6e-14, 8.7e-14]}}, "on_G₀W₀'s_levels": {"G₀W₀_levels_[binding_eV,kinetic_eV,electrons,make-up]": [[8.2, 127.5, 1, "60% Co 3d, 21% Co 4s"], [8.6, 89.1, 2, "60% I 5p, 38% Co 3d"], [8.9, 38.3, 2, "89% I 5p"], [9.4, 87.2, 1, "44% I 5p, 35% Co 3d"], [9.4, 127.0, 2, "64% Co 3d, 36% I 5p"], [10.4, 54.8, 1, "68% I 5p, 25% Co 3d"], [10.4, 197.6, 2, "96% Co 3d"], [11.1, 123.6, 1, "60% Co 3d, 36% I 5p"], [11.4, 195.5, 2, "94% Co 3d"], [20.0, 11.6, 2, "94% I 5s"], [66.4, 113.1, 3, "100% Co 3p", "DFT's"], [69.4, 114.2, 3, "100% Co 3p", "DFT's"], [104.5, 59.6, 1, "100% Co 3s", "DFT's"], [107.3, 60.0, 1, "100% Co 3s", "DFT's"]], "BEB_cross_section_Å²": {"10 eV": 0.428, "12 eV": 1.35, "15 eV": 2.72, "20 eV": 4.47, "30 eV": 6.82, "50 eV": 8.66, "70 eV": 9.11, "100 eV": 9.03, "200 eV": 7.64, "500 eV": 4.86, "1000 eV": 3.06}, "its_peak": {"eV": 80, "Å²": 9.14}, "BEB_rate_coefficient_for_Maxwellian_electrons_m³_per_s": {"kT = 2 eV": 6.1e-16, "kT = 3 eV": 3.7e-15, "kT = 5 eV": 1.9e-14, "kT = 10 eV": 7.6e-14}, "agreement": "Its first level, at 8.21 eV, is 3% below ωB97M-V's vertical ionisation energy without its spin–orbit shift. Its peak is 1% below that on Hartree–Fock's levels, and its rate at kT = 3 eV is 19% below theirs."}, "in_ωB97M-V": {"dipole_moment_D": 4.92, "mean_polarisability_Å³": 10.0}, "atoms_in_ωB97X-D3(BJ)_Å": "Co 0.000 0.000 0.000; I -1.527 -1.836 -0.259", "notes_on_the_results": {"doubts": ["In r²SCAN-D4, CoI⁺ at the neutral's structure slid away from the electronic state that it started in."]}, "run_times": ["ωB97X-D3(BJ) relaxations of a neutral species, with its vibrations, and its single points in four functionals and with spin–orbit coupling, and its ions at that structure, its Hartree–Fock orbitals and its dipole in small fields, in PySCF (2 atoms): 527 s on 4 vCPUs (AMD EPYC).", "ωB97X-D3(BJ) single points of a neutral and its cation, with the neutral's Hartree–Fock orbitals and G0W0 levels, in PySCF (2 atoms): 56 s on 4 vCPUs (AMD EPYC)."]}